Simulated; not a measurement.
{"molecule": "GeH2Et", "what": "The cross section and rate for the ionisation of ethyldihydridogermanium by electrons, with its polarisability, in the gas", "formula": "C2H7Ge", "ligands": {"Et": "ethyl"}, "about": "Each species is calculated as one molecule in vacuum, in its lowest form found. Molecules are chosen to fill series, and some have never been made.", "series": ["The ions of MH2Et, in the gas", "The ions of GeEtX2, in the gas", "The ions of GeH2X, in the gas", "The ions of GeHₙEt, in the gas", "The ions of GeH₃₋ₙEtₙ, in the gas", "The ions of GeH2Etₙ, in the gas"], "method": {"structure": "The lowest form found of the neutral, a doublet, from starts that the learned potential OrbMol-v2 proposed. It was relaxed in ωB97X-D3(BJ), in PySCF.", "cross_section": "The binary-encounter-Bethe (BEB) model of Kim and Rudd (Phys. Rev. A 50, 3954), a formula with no fitted constant, on the binding and kinetic energies of Hartree–Fock orbitals from PySCF 2.15.1. Those are in def2-TZVP. The level with the largest share (96%) of the orbital that ωB97X-D3(BJ)'s ion lacks is moved to ωB97M-V's vertical ionisation energy, as is any that lies above that, and the others keep Hartree–Fock's energies, which are often too deep. The rates depend strongly on those levels, so they're rougher than the peak. It's the total over all the ions that a collision gives, but leaves out excitation followed by autoionisation. Orbitals of like energies are listed together. Atoms beyond Ne have that basis uncontracted, and SBKJC core potentials, after Huo and Kim (Chem. Phys. Lett. 319, 576). Ionisation from those cores is left out.", "on_G₀W₀'s_levels": "The same sum, on ωB97X-D3(BJ)'s orbitals in that basis, with their binding energies from PySCF's G₀W₀ (density-fitted, by analytic continuation), and with no level moved. Each estimates a band of the photoelectron spectrum, without spin–orbit coupling, though beyond about 20 eV a real band often breaks up into satellites. Levels that DFT puts deeper than 40 eV only keep DFT's energies, and are marked so. A level's make-up is Löwdin's, in the free atoms' orbitals. Each spin has levels of its own, which only roughly stand for the ion's multiplets.", "dipole_and_polarisability": "ωB97M-V without its VV10 term, in PySCF, with all electrons in x2c-TZVPPall and diffuse functions. The polarisability is the electronic part alone, from the dipole in small static fields."}, "checks_against_measurements": ["On 13 measured peak cross sections of main-group molecules (etchants, CO2 and halides of Si, Ga, Ge and Sn), BEB on Hartree–Fock's levels is off by a mean of 1.54 Å² (20.6%), and it misses the limits that were set beforehand (20% in values, 50% in their differences, and 85% of those with the right sign). Its mean signed error is -9.8%, and its largest is 3.71 Å². Its differences between related molecules are 38% off, and 10 of the 11 that are clearly not zero have the right sign. On those 13, BEB on G₀W₀'s levels is off by 22.7%, and misses the limits too. On 7 more (alcohols, oxides of nitrogen and C2H2), which are too few to judge, the two are off by 12.5% and 20.6%, or 16.1% and 19.5% with a rough value for SiMe4.", "The rates, and the cross sections away from the peak, aren't checked.", "On 240 measured photoelectron bands up to 20 eV, of 50 small closed-shell molecules with no metal (matched in order), G₀W₀ is off by a mean of 0.24 eV (1.6%) and at most 1.0 eV, which passes the limit of 3% that was set beforehand. On 58 measured first bands of closed shells, many with heavy atoms, G₀W₀ is off by a mean of 0.15 eV (1.3%) and at most 0.5 eV, which passes the limit of 3% that was set beforehand. Radicals' aren't checked.", "On 16 measured polarisabilities (of hydrides, halides, three metallocenes and OsO4), ωB97M-V is off by a mean of 0.31 Å³ (3.6%), which passes the limit of 6% that was set beforehand, as do its trends. It had no case like this one, so this counts as unchecked."], "vertical_ionisation_energy_eV": {"ωB97M-V": 7.94, "PBE0-D3(BJ)": 7.98, "r²SCAN-D4": 8.07, "B2GP-PLYP-D3(BJ)": 7.94, "CCSD(T)": 8.0}, "Hartree–Fock_orbitals_[binding_eV,kinetic_eV,electrons]": [[8.5, 15.0, 1, "moved to the ionisation energy"], [11.1, 24.0, 1], [11.5, 23.3, 1], [12.2, 15.0, 1], [12.5, 15.4, 1], [13.7, 27.0, 2], [14.2, 31.2, 2], [15.5, 24.6, 2], [16.7, 23.7, 2], [18.2, 13.2, 1], [19.3, 13.3, 1], [23.0, 31.7, 2], [27.9, 33.7, 2], [305.4, 435.9, 4]], "BEB_cross_section_Å²": {"8 eV": 0.0105, "10 eV": 0.366, "12 eV": 0.763, "15 eV": 1.91, "20 eV": 4.23, "30 eV": 7.46, "50 eV": 9.75, "70 eV": 10.0, "100 eV": 9.45, "200 eV": 7.18, "500 eV": 4.07, "1000 eV": 2.43}, "its_peak": {"eV": 65, "Å²": 10.0}, "BEB_rate_coefficient_for_Maxwellian_electrons_m³_per_s": {"kT = 2 eV": {"value": 4.6e-16, "with_the_methods'_highest_and_lowest_ionisation_energies": [4.3e-16, 4.6e-16]}, "kT = 3 eV": {"value": 2.9e-15, "with_the_methods'_highest_and_lowest_ionisation_energies": [2.8e-15, 2.9e-15]}, "kT = 5 eV": {"value": 1.6e-14, "with_the_methods'_highest_and_lowest_ionisation_energies": [1.6e-14, 1.6e-14]}, "kT = 10 eV": {"value": 7.7e-14, "with_the_methods'_highest_and_lowest_ionisation_energies": [7.6e-14, 7.7e-14]}}, "on_G₀W₀'s_levels": {"G₀W₀_levels_[binding_eV,kinetic_eV,electrons,make-up]": [[8.2, 15.3, 1, "75% Ge 4p"], [10.7, 24.5, 1, "47% C 2p, 26% H 1s"], [11.0, 24.1, 1, "44% C 2p, 28% H 1s"], [11.8, 15.8, 1, "60% H 1s, 33% Ge 4p"], [12.0, 16.6, 1, "60% H 1s, 31% Ge 4p"], [13.0, 26.9, 2, "48% C 2p, 45% H 1s"], [13.3, 31.7, 2, "74% C 2p, 20% H 1s"], [14.6, 25.2, 2, "57% C 2p, 32% H 1s"], [15.7, 23.9, 2, "63% C 2p, 30% H 1s"], [17.1, 13.7, 1, "39% Ge 4s, 33% H 1s"], [17.7, 14.4, 1, "42% Ge 4s, 32% H 1s"], [20.6, 31.9, 2, "36% C 2s, 34% H 1s"], [24.4, 34.3, 2, "59% C 2s, 28% H 1s"], [279.5, 435.5, 4, "99% C 1s", "DFT's"]], "BEB_cross_section_Å²": {"10 eV": 0.303, "12 eV": 0.756, "15 eV": 2.12, "20 eV": 4.73, "30 eV": 8.24, "50 eV": 10.6, "70 eV": 10.8, "100 eV": 10.2, "200 eV": 7.67, "500 eV": 4.33, "1000 eV": 2.58}, "its_peak": {"eV": 64, "Å²": 10.8}, "BEB_rate_coefficient_for_Maxwellian_electrons_m³_per_s": {"kT = 2 eV": 4.5e-16, "kT = 3 eV": 3.1e-15, "kT = 5 eV": 1.8e-14, "kT = 10 eV": 8.4e-14}, "agreement": "Its first level, at 8.16 eV, is 3% above ωB97M-V's vertical ionisation energy. Its peak is 8% above that on Hartree–Fock's levels, and its rate at kT = 3 eV is 5% above theirs."}, "in_ωB97M-V": {"dipole_moment_D": 0.98, "mean_polarisability_Å³": 9.3}, "atoms_in_ωB97X-D3(BJ)_Å": "Ge 0.000 0.000 0.000; H 0.646 1.373 -0.296; H -1.462 0.223 0.451; C -0.708 -0.502 -2.764; C 0.056 -1.140 -1.599; H -1.759 -0.341 -2.508; H -0.676 -1.139 -3.653; H -0.283 0.469 -3.034; H 1.103 -1.306 -1.866; H -0.368 -2.113 -1.342", "run_times": ["ωB97X-D3(BJ) relaxations of a neutral species, with its vibrations, and its single points in four functionals and with spin–orbit coupling, and its ions at that structure, its Hartree–Fock orbitals and its dipole in small fields, in PySCF (10 atoms): 421 s on 4 vCPUs (AMD EPYC).", "ωB97X-D3(BJ) single points of a neutral and its cation, with the neutral's Hartree–Fock orbitals and G0W0 levels, in PySCF (10 atoms): 58 s on 4 vCPUs (Intel Xeon)."]}